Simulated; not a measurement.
{"formula": "Ca2Pt4Al3Ge", "space_group": "P-4m2", "property": "orbital make-up of the electronic states", "method": {"name": "r²SCAN, with Löwdin's projections of the states", "program": "our DFT code", "known_error": "In our tests on 61 crystals, our DFT code and VASP agreed within 0.05 eV on a centre and 1 point on a share nine times in ten, but another choice of orbitals often changes a share by 10 to 60% of itself, and typically moves a centre by 0.1 eV, or by 0.3 for an early metal's d and 0.7 for a metal's p."}, "notes": ["Our DFT code projects the states on free atoms' orbitals, made orthogonal by Löwdin's method, and our own script averages over energy, so counts and shares are approximate.", "A shell's centre is the mean energy of the middle 80% of its filled states, over all its element's atoms, and its marks are the means around their 10% and 90% points. Its count includes its share of the bonds, so a formally empty shell has one too.", "Energies are from the Fermi level, and states are counted down to −12 eV, or −17 for Al 3p, Ge 4s and Ge 4p. A shell may have gaps between its marks, so its centre is a mean and needn't be a level. Weight in a distant band can pull a mark far out, and the centre too.", "Densities of states are of both spins, and are converged to about 5%, except beside narrow peaks and in dips. Those at the Fermi level are averaged over about 0.1 eV, so beside a steep edge they take in its tail.", "The rest of the states lies in shells that aren't named, such as most elements' outer s, or in no orbital, as between the atoms. Most metals' empty p shells aren't projected on, so their neighbours' counts and shares take in part of that weight.", "The empty d shell of Ca is projected on for the shares, and not for the counts.", "The d shell of Ca is wide enough to take in part of the neighbours' states, so its weight at the Fermi level can be too high.", "These states are calculated without spin–orbit coupling, which would split Pt 5d."], "structure": {"cell": {"a": 4.299, "c": 10.094}, "sites": [["Ca", "2g", 0, 0.5, 0.2496], ["Pt", "1a", 0, 0, 0], ["Pt", "1b", 0.5, 0.5, 0], ["Pt", "2g", 0, 0.5, 0.631], ["Al", "1c", 0.5, 0.5, 0.5], ["Al", "2g", 0, 0.5, 0.8738], ["Ge", "1d", 0, 0, 0.5]], "relaxed_in": "r²SCAN", "starting_structure": "a calculated one from the Alexandria database"}, "values": {"filled_shells": {"Pt 5d": {"electrons_per_atom": 9.1, "centre_eV": -3.95, "lower_mark_eV": -5.6, "upper_mark_eV": -2.4}, "Al 3p": {"electrons_per_atom": 2.3, "centre_eV": -3.59, "lower_mark_eV": -7.1, "upper_mark_eV": -0.6}, "Ge 4s": {"electrons_per_atom": 1.4, "centre_eV": -9.15, "lower_mark_eV": -10.9, "upper_mark_eV": -2.6}, "Ge 4p": {"electrons_per_atom": 3.0, "centre_eV": -3.8, "lower_mark_eV": -7.1, "upper_mark_eV": -0.4}}, "states_at_the_fermi_level_per_eV_per_atom": 0.51, "mean_states_per_eV_per_atom_in_ranges_from_the_fermi_level": {"−1.5 to 0 eV": 0.36, "−0.3 to 0 eV": 0.48, "0 to 0.3 eV": 0.47, "0 to 1.5 eV": 0.4}, "shares_at_the_fermi_level_percent": {"Pt 5d": 29, "Al 3p": 26, "Ca 3d": 16, "Ge 4p": 10, "Ge 4s": 1, "the rest": 17}, "states_at_the_fermi_level_per_eV_per_atom_of_its_element": {"Ca 3d": 0.42, "Pt 5d": 0.38, "Al 3p": 0.44, "Ge 4s": 0.037, "Ge 4p": 0.54}}, "ground_state": {"method": "r²SCAN", "program": "our DFT code", "energy_above_hull_meV_per_atom": 43, "magnetic_order": "none"}, "notes_on_the_results": {"notes": ["Within 1.5 eV of the Fermi level the density of states, per eV and atom and averaged over about 0.1 eV, is highest (0.54) at −0.10 eV. Within 1.5 eV of the Fermi level it is lowest (0.26) at −1.40 eV."]}, "run_times": {"this_property": ["Our DFT code, r²SCAN single point with density of states, 2 runs (10 atoms, 256 k-points, 1,575-point k-mesh for the density of states): 21 to 23 s each on 16 vCPUs (AMD EPYC).", "Of these, the runs added for the analysis of the shells (methods run: r²SCAN) used 6.1 vCPU-minutes.", "Of these, the runs added for the analysis of the Fermi level (methods run: r²SCAN) used 5.6 vCPU-minutes.", "A calculation may also rest on runs that weren't added for it."]}}